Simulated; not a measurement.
{"subject": "A step of wet etching: the Ge–F bond of [GeF₅–F]²⁻, attacked in water by water, with 3 further water molecules", "context": "The molecule can be a dissolved product of etching. The etchant is met in rinses and every aqueous bath. Clusters and etchants are crossed systematically, so this needn't be a workable etch, and one step's rate isn't a film's etch rate.", "cluster_smiles": "[F][Ge-2:1]([F])([F])([F])([F])[F:2]", "etchant_smiles": "[OH2:3]", "numbered_atoms": "1 is the centre, 2 leaves it, and 3 or an atom like it attacks. Protons on N, O, S and halogens are free to move, so the names are of the starting forms.", "total_charge": -2, "method": {"search": "A learned potential (OrbMol-v2), with a correction for the solvent that we fitted to DFT, searched at random for the complexes, intermediates and saddles, with protons passing directly or by way of the other molecules. It kept only paths on which the named etchant breaks the named bond, though a water may bind the centre too, and which leave the cluster's other bonds whole. So an attack by another of the molecules, on another bond or on a capping group may be faster. Most of that search ran on a quicker network that we taught to copy the potential, which then refined the lowest. All structures are closed shells, so no path by way of radicals, or of the solid's own electrons and holes, was searched.", "structures_and_vibrations": "B3LYP-D4 in PySCF, in a C-PCM continuum of water with SMD's radii (but at least 2 Å for metals), then converged the lowest candidates, followed each saddle downhill to both its ends by relaxations in short steps, and gave the vibrations, by differences of its forces. Its basis is def2-SVP on H to F, and def2-TZVP on heavier atoms without the main groups' f functions, with diffuse functions on N, chalcogens and halogens. Every structure, vibration and energy here is from DFT or beyond. ", "energies": "Final energies are single points by PySCF, in the def2-TZVPD basis with density fitting, in SMD's continuum of water at 25 °C, with SMD18's radii for Br and I and at least 2 Å for each metal. Elements past Kr have def2's scalar-relativistic core potentials, and there is no other relativity, no spin–orbit coupling and no counterpoise correction. The second continuum is C-PCM, with 1.2 times the van der Waals radii (1.32 Å for H, and at least 2.4 Å for metals) and no surface tensions. The values in a vacuum are on the same structures. There most ions with two or more negative charges don't bind their last electrons, which only the basis holds in. CCSD(T) is a composite estimate of its basis limit in a vacuum, with ωB97M-V's solvation energy added: Hartree–Fock in quadruple zeta, MP2's correlation extrapolated from triple and quadruple zeta (both by PySCF), and Psi4's DLPNO-CCSD(T) less its local MP2 in triple zeta, with its normal cut-offs, but for a tight one on pairs and looser ones on triples. The bases are jun-cc-pV(n+d)Z for H, B to F and Al to Cl, cc-pwCVnZ for the d block, and aug-cc-pwCVnZ less its highest diffuse shell for the heavier p block, with core potentials from Cu on. The d block's outer cores and the heavier p block's d shells are correlated, and other cores are frozen. On 14 small reactions of ours, the local approximation was 0.014 eV (0.6% of their mean size) from canonical CCSD(T) on average, and at most 0.04 eV (3%), and bound every complex a little too weakly.", "charges_and_bond_orders": "Charges, Wiberg's bond orders (both in intrinsic atomic orbitals) and frontier levels are ωB97M-V's in SMD. Atoms are numbered by their lines in that point's own structure, and angles are in degrees.", "free_energies": "A free energy adds to each method's energy the zero-point and thermal terms of a rigid rotor and harmonic oscillator, with Grimme's free-rotor entropy for soft modes, at 1 mol/L. Each state is the lowest arrangement that was found for it, with no symmetry number or entropy of conformers, so values are for one bond. Changes of conformer and of hydrogen bonds, the moves of protons away from an intermediate's centre or within the reactants' and products' complexes, and a metal's uptake of water are all taken to be fast.", "barriers_and_rates": "The barrier is the largest rise in free energy along the path, from the separate reactants, their complex, or any intermediate that is reached before that rise's top. B3LYP-D4, with estimated thermal terms, judges which minima off the path are so reached. But where such a minimum seemed deep enough to raise the barrier, and its way in lay within about 30 kJ/mol of that top, ωB97M-V at 25 °C settles it for all methods. Every method's barrier is along the path that is lowest by ωB97M-V, which needn't be its own lowest. Rates are Eyring's, with no tunnelling or recrossing. The continuum is that of pure water at 25 °C at every temperature, which is a rough stand-in for a hot or concentrated bath, and its own entropy is counted in the energy. Bringing molecules together costs a gas's entropy here, so a barrier from the separate reactants probably grows too fast with temperature, by roughly 15 kJ/mol in 100 K, and these rates give no reliable activation energy."}, "known_errors": "These calculations missed their check against measurements, in every method. On 31 measured rates of molecules in water, ωB97M-V's barriers are 13 kJ/mol (17%) off on average, which is over a hundredfold in rate. It orders 49 of 53 clearly different pairs of molecules' rates rightly, but its differences are about as far off as the measured ones are large. Against 19 etch rates of Si, Ge and their compounds, each taken as one site's barrier, it's 27 kJ/mol (30%) off, and orders only 16 of 21 clear pairs rightly, so it doesn't predict selectivities. Its 22 activation energies are 30 kJ/mol (51%) too low on average. No molecule tested an oxidation, fluoride's attack on Si, or any bond of Si or Ge but Si–O, and nothing tested HfO₂, ZrO₂, a low-k film or any III–V compound but AlN. In our own tests, three new searches in place of the one, with an earlier and less thorough way of following them up, moved 102 barriers by 4 kJ/mol (6%) on average, 13 of them by over 10, and by at most 26. Converging and vibrating the structures again in a triple-zeta basis on every atom moved 21 smaller cases' barriers by 1.2 kJ/mol (1.4%) on average, and by at most 4. The forces leave out the grid's response. Adding it, on a finer grid, moved 34 structures' free energies by 0.3 kJ/mol on average (0.4% of a typical barrier), and by at most 3.", "separate_reactants": {"about": "The zero of every level is the cluster alone at 1 mol/L, and the etchant together with its waters at 13.8 mol/L, which is pure water's 55.3 shared among such clusters, each in the continuum.", "cluster": {"centre": "Ge2", "centre's_charge": 1.89, "centre's_neighbours": [{"atoms": "Ge2–F7", "group": "F, which leaves", "length_ang": 1.834, "bond_order": 0.51, "charge": -0.65, "hydrogen_bonds_accepted": 0}, {"atoms": "Ge2–F1", "group": "F", "length_ang": 1.834, "bond_order": 0.51, "charge": -0.65, "hydrogen_bonds_accepted": 0, "angle_from_the_leaving_atom": 90}, {"atoms": "Ge2–F3", "group": "F", "length_ang": 1.835, "bond_order": 0.51, "charge": -0.65, "hydrogen_bonds_accepted": 0, "angle_from_the_leaving_atom": 180}, {"atoms": "Ge2–F4", "group": "F", "length_ang": 1.834, "bond_order": 0.51, "charge": -0.65, "hydrogen_bonds_accepted": 0, "angle_from_the_leaving_atom": 90}, {"atoms": "Ge2–F5", "group": "F", "length_ang": 1.834, "bond_order": 0.51, "charge": -0.65, "hydrogen_bonds_accepted": 0, "angle_from_the_leaving_atom": 90}, {"atoms": "Ge2–F6", "group": "F", "length_ang": 1.834, "bond_order": 0.51, "charge": -0.65, "hydrogen_bonds_accepted": 0, "angle_from_the_leaving_atom": 90}], "highest_filled_eV": -11.81, "lowest_empty_eV": 0.972}, "etchant_with_its_waters": {"molecules": "4 H₂O", "highest_filled_eV": -11.552}}, "mechanism": "dissociative: the bond breaks before the new group binds", "lowest_path_found": [{"point": "the reactants' complex", "molecules": "GeF₆²⁻ + 4 H₂O", "free_energy_at_25_C_kJ_per_mol": {"ωB97M-V": 7.0, "PBE0-D3(BJ)": 6.2, "r²SCAN-D4": 0.0, "LC-ωPBE-D3(BJ)": 13.3, "ωB97M-V in C-PCM": 9.6}, "energy_without_thermal_terms_by_ωB97M-V_kJ_per_mol": -45.1, "centre": "Ge2", "centre's_charge": 1.89, "centre's_neighbours": [{"atoms": "Ge2–F7", "group": "F, which leaves", "length_ang": 1.843, "bond_order": 0.49, "charge": -0.61, "hydrogen_bonds_accepted": 1}, {"atoms": "Ge2–F1", "group": "F", "length_ang": 1.844, "bond_order": 0.49, "charge": -0.61, "hydrogen_bonds_accepted": 1, "angle_from_the_leaving_atom": 89}, {"atoms": "Ge2–F3", "group": "F", "length_ang": 1.822, "bond_order": 0.52, "charge": -0.64, "hydrogen_bonds_accepted": 0, "angle_from_the_leaving_atom": 179}, {"atoms": "Ge2–F4", "group": "F", "length_ang": 1.843, "bond_order": 0.49, "charge": -0.61, "hydrogen_bonds_accepted": 1, "angle_from_the_leaving_atom": 89}, {"atoms": "Ge2–F5", "group": "F", "length_ang": 1.821, "bond_order": 0.52, "charge": -0.64, "hydrogen_bonds_accepted": 0, "angle_from_the_leaving_atom": 90}, {"atoms": "Ge2–F6", "group": "F", "length_ang": 1.821, "bond_order": 0.52, "charge": -0.64, "hydrogen_bonds_accepted": 0, "angle_from_the_leaving_atom": 90}]}, {"point": "saddle 1", "what": "Between the two ends of its descents, Ge2–F7 breaks.", "unstable_mode_per_cm": "68i", "that_mode_mostly_changes": ["Ge2–F7"], "free_energy_at_25_C_kJ_per_mol": {"ωB97M-V": 93.8, "PBE0-D3(BJ)": 87.6, "r²SCAN-D4": 85.3, "LC-ωPBE-D3(BJ)": 96.0, "ωB97M-V in C-PCM": 99.8}, "energy_without_thermal_terms_by_ωB97M-V_kJ_per_mol": 52.3, "centre": "Ge2", "centre's_charge": 1.95, "centre's_neighbours": [{"atoms": "Ge2–F7", "group": "F, which leaves", "length_ang": 3.258, "bond_order": 0.04, "charge": -0.69, "hydrogen_bonds_accepted": 3}, {"atoms": "Ge2–F1", "group": "F", "length_ang": 1.76, "bond_order": 0.61, "charge": -0.58, "hydrogen_bonds_accepted": 0, "angle_from_the_leaving_atom": 179}, {"atoms": "Ge2–F3", "group": "F", "length_ang": 1.806, "bond_order": 0.56, "charge": -0.59, "hydrogen_bonds_accepted": 1, "angle_from_the_leaving_atom": 87}, {"atoms": "Ge2–F4", "group": "F", "length_ang": 1.77, "bond_order": 0.61, "charge": -0.58, "hydrogen_bonds_accepted": 0, "angle_from_the_leaving_atom": 71}, {"atoms": "Ge2–F5", "group": "F", "length_ang": 1.772, "bond_order": 0.6, "charge": -0.57, "hydrogen_bonds_accepted": 0, "angle_from_the_leaving_atom": 70}, {"atoms": "Ge2–F6", "group": "F", "length_ang": 1.806, "bond_order": 0.55, "charge": -0.59, "hydrogen_bonds_accepted": 1, "angle_from_the_leaving_atom": 86}], "other_imaginary_modes_counted_as_real_per_cm": ["24i"]}, {"point": "intermediate 1", "what": "an intermediate with the bond broken and nothing in its place", "molecules": "GeF₅⁻ + F⁻ + 4 H₂O", "free_energy_at_25_C_kJ_per_mol": {"ωB97M-V": 90.4, "PBE0-D3(BJ)": 80.1, "r²SCAN-D4": 82.8, "LC-ωPBE-D3(BJ)": 90.2, "ωB97M-V in C-PCM": 97.4}, "energy_without_thermal_terms_by_ωB97M-V_kJ_per_mol": 49.2, "centre": "Ge2", "centre's_charge": 1.97, "centre's_neighbours": [{"atoms": "Ge2–F7", "group": "F, which leaves", "length_ang": 4.659, "bond_order": 0, "charge": -0.71, "hydrogen_bonds_accepted": 3}, {"atoms": "Ge2–F1", "group": "F", "length_ang": 1.761, "bond_order": 0.62, "charge": -0.57, "hydrogen_bonds_accepted": 0, "angle_from_the_leaving_atom": 162}, {"atoms": "Ge2–F3", "group": "F", "length_ang": 1.773, "bond_order": 0.6, "charge": -0.56, "hydrogen_bonds_accepted": 1, "angle_from_the_leaving_atom": 64}, {"atoms": "Ge2–F4", "group": "F", "length_ang": 1.806, "bond_order": 0.55, "charge": -0.59, "hydrogen_bonds_accepted": 1, "angle_from_the_leaving_atom": 71}, {"atoms": "Ge2–F5", "group": "F", "length_ang": 1.792, "bond_order": 0.58, "charge": -0.6, "hydrogen_bonds_accepted": 0, "angle_from_the_leaving_atom": 106}, {"atoms": "Ge2–F6", "group": "F", "length_ang": 1.773, "bond_order": 0.6, "charge": -0.56, "hydrogen_bonds_accepted": 1, "angle_from_the_leaving_atom": 62}]}, {"point": "saddle 2", "what": "Between the two ends of its descents, Ge2–O10 forms.", "unstable_mode_per_cm": "86i", "that_mode_mostly_changes": ["Ge2–O10"], "free_energy_at_25_C_kJ_per_mol": {"ωB97M-V": 83.1, "PBE0-D3(BJ)": 77.2, "r²SCAN-D4": 77.2, "LC-ωPBE-D3(BJ)": 83.6, "ωB97M-V in C-PCM": 92.8}, "energy_without_thermal_terms_by_ωB97M-V_kJ_per_mol": 50.9, "note": "By ωB97M-V, with the thermal terms, it lies under a neighbouring minimum, and so is no barrier from that side.", "centre": "Ge2", "centre's_charge": 1.96, "centre's_neighbours": [{"atoms": "Ge2–F7", "group": "F, which leaves", "length_ang": 4.673, "bond_order": 0, "charge": -0.67, "hydrogen_bonds_accepted": 4}, {"atoms": "Ge2–F1", "group": "F", "length_ang": 1.774, "bond_order": 0.6, "charge": -0.57, "hydrogen_bonds_accepted": 0, "angle_from_the_leaving_atom": 75}, {"atoms": "Ge2–F3", "group": "F", "length_ang": 1.793, "bond_order": 0.58, "charge": -0.6, "hydrogen_bonds_accepted": 0, "angle_from_the_leaving_atom": 113}, {"atoms": "Ge2–F4", "group": "F", "length_ang": 1.777, "bond_order": 0.59, "charge": -0.56, "hydrogen_bonds_accepted": 1, "angle_from_the_leaving_atom": 64}, {"atoms": "Ge2–F5", "group": "F", "length_ang": 1.76, "bond_order": 0.62, "charge": -0.58, "hydrogen_bonds_accepted": 0, "angle_from_the_leaving_atom": 153}, {"atoms": "Ge2–F6", "group": "F", "length_ang": 1.807, "bond_order": 0.55, "charge": -0.58, "hydrogen_bonds_accepted": 1, "angle_from_the_leaving_atom": 61}, {"atoms": "Ge2–O10", "group": "OH₂", "length_ang": 3.297, "bond_order": 0.03, "charge": -0.85, "hydrogen_bonds_accepted": 0, "angle_from_the_leaving_atom": 33}], "other_imaginary_modes_counted_as_real_per_cm": ["74i"]}, {"point": "the products' complex", "molecules": "GeH₂OF₅⁻ + F⁻ + 3 H₂O", "free_energy_at_25_C_kJ_per_mol": {"ωB97M-V": 33.1, "PBE0-D3(BJ)": 28.1, "r²SCAN-D4": 20.1, "LC-ωPBE-D3(BJ)": 34.5, "ωB97M-V in C-PCM": 32.0}, "energy_without_thermal_terms_by_ωB97M-V_kJ_per_mol": -13.0, "centre": "Ge2", "centre's_charge": 1.87, "centre's_neighbours": [{"atoms": "Ge2–F7", "group": "F, which leaves", "length_ang": 3.792, "bond_order": 0, "charge": -0.69, "hydrogen_bonds_accepted": 2}, {"atoms": "Ge2–F1", "group": "F", "length_ang": 1.822, "bond_order": 0.52, "charge": -0.64, "hydrogen_bonds_accepted": 0}, {"atoms": "Ge2–F3", "group": "F", "length_ang": 1.825, "bond_order": 0.52, "charge": -0.64, "hydrogen_bonds_accepted": 0}, {"atoms": "Ge2–F4", "group": "F", "length_ang": 1.823, "bond_order": 0.53, "charge": -0.63, "hydrogen_bonds_accepted": 0}, {"atoms": "Ge2–F5", "group": "F", "length_ang": 1.847, "bond_order": 0.49, "charge": -0.61, "hydrogen_bonds_accepted": 1}, {"atoms": "Ge2–F6", "group": "F", "length_ang": 1.842, "bond_order": 0.49, "charge": -0.61, "hydrogen_bonds_accepted": 1}, {"atoms": "Ge2–O10", "group": "OH₂", "length_ang": 1.913, "bond_order": 0.5, "charge": -0.75, "hydrogen_bonds_accepted": 0}]}], "barrier": {"at_25_C_kJ_per_mol": {"ωB97M-V": 93.8, "PBE0-D3(BJ)": 87.6, "r²SCAN-D4": 85.3, "LC-ωPBE-D3(BJ)": 96.0, "ωB97M-V in C-PCM": 99.8}, "range_over_the_methods_kJ_per_mol": 14.5, "that_range_as_percent_of_ωB97M-V's_barrier": 15, "by_ωB97M-V_it_runs": "from the separate reactants to saddle 1", "its_parts_by_ωB97M-V_kJ_per_mol": {"energy_in_a_vacuum": -163.8, "the_continuum": 216.1, "zero_point_energy": 2.8, "thermal_enthalpy": 2.3, "minus_T_times_entropy": 36.4}, "the_same_rise_by_the_structures'_B3LYP-D4_kJ_per_mol": 93.5}, "rates": [{"celsius": 25, "barrier_by_ωB97M-V_kJ_per_mol": 93.8, "log10_of_the_rate_per_second_in_pure_water": {"ωB97M-V": -3.6, "PBE0-D3(BJ)": -2.6, "r²SCAN-D4": -2.1, "LC-ωPBE-D3(BJ)": -4.0, "ωB97M-V in C-PCM": -4.7}}, {"celsius": 80, "barrier_by_ωB97M-V_kJ_per_mol": 101.8, "log10_of_the_rate_per_second_in_pure_water": {"ωB97M-V": -2.2, "PBE0-D3(BJ)": -1.3, "r²SCAN-D4": -0.9, "LC-ωPBE-D3(BJ)": -2.5, "ωB97M-V in C-PCM": -3.1}}, {"celsius": 160, "barrier_by_ωB97M-V_kJ_per_mol": 113.6, "log10_of_the_rate_per_second_in_pure_water": {"ωB97M-V": -0.7, "PBE0-D3(BJ)": 0.0, "r²SCAN-D4": 0.3, "LC-ωPBE-D3(BJ)": -1.0, "ωB97M-V in C-PCM": -1.5}}], "net_reaction": {"about": "That bond's reaction with the neutral reagent, between separate molecules in the continuum with no explicit water, each at 1 mol/L but for water, which is pure. Against eight measured equilibria, ωB97M-V's net reactions are 28 kJ/mol (109%) too favourable for the four in which HF replaces a borate's OH, and 6 (47%) off on average for the rest. Against the NBS tables (Wagman et al., J. Phys. Chem. Ref. Data 11, Suppl. 2, 1982), ωB97M-V in SMD hydrates a lone HF 14 kJ/mol (43%) too weakly, and a water 4 kJ/mol (16%) too strongly, which by itself makes the side with HF too high.", "smiles": "O + [F][Ge-2]([F])([F])([F])([F])[F] >> F + [OH][Ge-2]([F])([F])([F])([F])[F]", "free_energy_at_25_C_kJ_per_mol": {"ωB97M-V": 54.4, "PBE0-D3(BJ)": 54.1, "r²SCAN-D4": 56.9, "LC-ωPBE-D3(BJ)": 55.6, "CCSD(T)": 52.8, "ωB97M-V in C-PCM": 57.8}, "energy_without_thermal_terms_by_ωB97M-V_kJ_per_mol": 63.3}, "starts_in_the_search": 9062, "doubts": ["With a charge of -2, the continuum's errors are likely to be much larger than usual."], "series": ["[MF₅–F]²⁻, in which what changes is the element M", "[GeF₅–F]²⁻ with each etchant"], "structures_ang": {"the separate cluster": ["F 0.625 0.496 -1.652", "Ge 0.000 0.000 0.000", "F -1.035 -1.297 -0.783", "F -0.625 -0.496 1.652", "F 1.379 -1.198 0.163", "F -1.380 1.198 -0.163", "F 1.035 1.297 0.783"], "the reactants' complex": ["F -0.681 0.733 -1.618", "Ge -2.222 -0.024 -0.943", "F -2.489 -0.886 -2.526", "F -1.217 -1.446 -0.339", "F -3.182 1.409 -1.530", "F -3.721 -0.783 -0.242", "F -1.922 0.843 0.655", "O 0.312 0.776 2.226", "O 3.061 -0.530 -0.273", "O 1.449 1.688 -0.184", "O 1.029 -1.742 1.216", "H -0.551 0.823 1.764", "H 0.620 -0.138 2.024", "H 3.135 -0.839 -1.188", "H 2.538 0.311 -0.326", "H 0.691 1.408 -0.740", "H 1.133 1.500 0.730", "H 1.773 -1.415 0.660", "H 0.243 -1.689 0.633"], "saddle 1": ["F 2.796 2.628 0.150", "Ge 1.311 1.688 0.053", "F 0.733 2.522 -1.441", "F 0.027 2.504 0.956", "F 1.594 0.234 -0.921", "F 1.684 0.720 1.531", "F -1.420 -0.082 -0.114", "O -0.610 -0.805 2.239", "O -2.004 1.750 -1.866", "O 0.111 -3.280 1.080", "O -0.268 -1.992 -1.412", "H 0.241 -0.336 2.281", "H -0.977 -0.509 1.358", "H -1.826 1.041 -1.189", "H -1.146 2.203 -1.929", "H 0.021 -2.954 0.157", "H -0.117 -2.481 1.608", "H 0.599 -1.602 -1.603", "H -0.747 -1.251 -0.939"], "intermediate 1": ["F 2.145 1.388 -3.199", "Ge 1.315 0.779 -1.771", "F 0.890 1.945 -0.505", "F -0.291 1.081 -2.542", "F 2.868 0.449 -0.943", "F 0.923 -0.949 -1.713", "F -2.032 -0.583 1.170", "O 1.501 -0.821 2.407", "O -0.389 1.244 1.999", "O -2.693 0.218 -1.229", "O -0.141 -2.274 0.632", "H 0.927 -0.024 2.370", "H 1.028 -1.442 1.809", "H -0.012 1.606 1.180", "H -1.053 0.564 1.687", "H -2.430 -0.082 -0.318", "H -1.866 0.509 -1.650", "H 0.214 -1.951 -0.213", "H -0.902 -1.656 0.830"], "saddle 2": ["F -0.257 1.641 -2.381", "Ge 1.206 0.643 -2.488", "F 2.200 2.135 -2.490", "F 2.319 -0.069 -1.301", "F 1.636 0.222 -4.142", "F 0.159 -0.819 -2.305", "F -0.607 -0.333 1.706", "O -1.967 -1.085 -0.439", "O -1.938 -0.125 3.940", "O 0.325 1.799 0.472", "O 1.535 -1.706 0.976", "H -1.285 -1.005 -1.129", "H -1.494 -0.815 0.387", "H -2.594 -0.837 3.926", "H -1.440 -0.224 3.084", "H -0.311 1.992 -0.233", "H -0.049 1.011 0.943", "H 0.733 -1.213 1.282", "H 1.827 -1.213 0.191"], "the products' complex": ["F 1.183 -0.007 -3.011", "Ge 1.227 -0.690 -1.322", "F 0.711 -2.337 -1.913", "F 2.978 -1.155 -1.521", "F 1.253 -1.336 0.408", "F 1.749 0.955 -0.677", "F -1.436 1.992 -1.014", "O 0.152 2.371 1.079", "O -2.102 -1.230 0.865", "O -0.618 -0.218 -1.144", "O -0.146 -0.074 2.403", "H 0.904 1.972 0.598", "H -0.550 2.348 0.383", "H -2.051 -2.189 0.997", "H -1.506 -0.843 1.555", "H -1.121 -0.702 -0.433", "H -0.973 0.850 -1.104", "H -0.126 0.844 2.040", "H 0.470 -0.552 1.809"]}, "run_times": ["search by a learned potential (OrbMol-v2) plus a model of solvation, 2 runs (12 to 19 atoms): 287 to 785 s each on 16 vCPUs (AMD EPYC).", "convergence of saddles, with the descents to their ends, by B3LYP-D4 in C-PCM water, in PySCF, 4 runs (19 atoms): 446 to 949 s each on 8 vCPUs (AMD EPYC, Intel Xeon).", "relaxation of the lowest candidates by B3LYP-D4 in C-PCM water, in PySCF, 3 runs (19 atoms): 277 to 320 s each on 8 vCPUs (AMD EPYC).", "vibrations by B3LYP-D4 in C-PCM water, in PySCF, 5 runs (19 atoms): 329 to 478 s each on 16 vCPUs (AMD EPYC, Intel Xeon).", "def2-TZVPD single points in PySCF, in four functionals in SMD water, and in ωB97M-V also in C-PCM and a vacuum, 12 runs (2 to 19 atoms): 11 to 684 s each on 4 vCPUs (AMD EPYC).", "search by a learned potential (OrbMol-v2) plus a model of solvation, 4 runs (2 to 8 atoms): 10 to 23 s each on 4 vCPUs (AMD EPYC).", "relaxation of the lowest candidates by B3LYP-D4 in C-PCM water, in PySCF, 5 runs (2 to 12 atoms): 12 to 133 s each on 4 vCPUs (AMD EPYC, Intel Xeon).", "vibrations by B3LYP-D4 in C-PCM water, in PySCF, 5 runs (2 to 12 atoms): 7 to 235 s each on 4 vCPUs (AMD EPYC, Intel Xeon)."]}